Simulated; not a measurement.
{"formula": "La3Rh6Ge5", "space_group": "Pmmn", "property": "electric field gradients and quadrupole couplings", "method": {"name": "r²SCAN", "program": "dft", "known_error": "In our tests on 74 crystals, 83 quadrupole couplings of various elements lay typically 10% from the measured ones, and within 25% four times in five, though small ones can be far off."}, "notes": ["The gradients are for atoms at rest. Vzz is the tensor's principal value of largest size. A coupling is the size of eQVzz/h, for the isotope's tabulated quadrupole moment Q (Stone, IAEA, INDC(NDS)-0833, 2021). A site's number counts its element's sites in the structure's order."], "caution": "Some of these results are doubtful; see the notes after them.", "values": {"sites": {"La1": {"Vzz_1e21_V_per_m2": -11.3, "asymmetry": 0.06, "Vzz_axis": "along c", "isotope": "139La", "quadrupole_coupling_size_MHz": 56.5, "highest_NQR_line_MHz": 12.1}, "La2": {"Vzz_1e21_V_per_m2": -8.56, "asymmetry": 0.92, "Vzz_axis": "along c", "isotope": "139La", "quadrupole_coupling_size_MHz": 42.6, "highest_NQR_line_MHz": 8.3}, "Rh1": {"Vzz_1e21_V_per_m2": -11.5, "asymmetry": 0.6}, "Rh2": {"Vzz_1e21_V_per_m2": null}, "Rh3": {"Vzz_1e21_V_per_m2": -1.95, "asymmetry": 0.97}, "Rh4": {"Vzz_1e21_V_per_m2": -3.82, "asymmetry": 0.99}, "Ge1": {"Vzz_1e21_V_per_m2": 0.79, "asymmetry": 0.16, "isotope": "73Ge", "quadrupole_coupling_size_MHz": 3.74, "highest_NQR_line_MHz": 0.621}, "Ge2": {"Vzz_1e21_V_per_m2": 9.22, "asymmetry": 0.16, "isotope": "73Ge", "quadrupole_coupling_size_MHz": 43.7, "highest_NQR_line_MHz": 7.27}, "Ge3": {"Vzz_1e21_V_per_m2": -2.15, "asymmetry": 0.59, "isotope": "73Ge", "quadrupole_coupling_size_MHz": 10.2, "highest_NQR_line_MHz": 1.65}}}, "structure": {"origin_choice": 2, "cell": {"a": 4.112, "b": 12.71, "c": 10.2}, "sites": [["La", "2a", 0.25, 0.25, 0.2472], ["La", "4e", 0.25, 0.5946, 0.2405], ["Rh", "2b", 0.25, 0.75, 0.0041], ["Rh", "2b", 0.25, 0.75, 0.5233], ["Rh", "4e", 0.25, 0.08, 0.4897], ["Rh", "4e", 0.25, 0.5482, 0.8974], ["Ge", "2a", 0.25, 0.25, 0.6046], ["Ge", "4e", 0.25, 0.1257, 0.9951], ["Ge", "4e", 0.25, 0.5746, 0.645]], "relaxed_in": "r²SCAN", "starting_structure": "a calculated one from the Alexandria database"}, "ground_state": {"method": "r²SCAN", "program": "dft", "energy_above_hull_meV_per_atom": 35, "magnetic_order": "none"}, "notes_on_the_results": {"notes": ["In 10²¹ V/m², Vzz comes out as +0.47 (asymmetry 0.67) at Rh2. That isn't given as a value, since it changes much with the k-points.", "At Rh1, Rh3, Rh4, Ge1, Ge2 and Ge3, a coarser mesh of k-points may change the gradient by up to a quarter, or by 0.04 × 10²¹ V/m² where it is small.", "Where the asymmetry is near 1, Vzz's sign and axis say little."]}, "run_times": {"this_property": ["r²SCAN single point with electric field gradients, 2 runs (28 atoms): 48 s (108 k-points) and 50 s (192 k-points) on 16 vCPUs (Intel Xeon)."]}}